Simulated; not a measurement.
{"formula": "Hf2Ti3Ir", "space_group": "P6_3/mmc", "property": "electric field gradients and quadrupole couplings", "method": {"name": "r²SCAN", "program": "dft", "known_error": "These runs use the DFT code's usual PAW data, as the ground state did."}, "notes": ["The gradients are for atoms at rest. Vzz is the tensor's principal value of largest size. A coupling is the size of eQVzz/h, for the isotope's tabulated quadrupole moment Q (Stone, IAEA, INDC(NDS)-0833, 2021).", "Spin–orbit coupling is left out, which can move the gradients at and beside Hf and Ir. In our tests it moved some heavy elements' by next to nothing, and Bi's in Bi₂Se₃ by over half.", "The gradients are those of the magnetic state, whose order, uneven filling of the orbitals or slight distortion can give a site a gradient or an asymmetry that the structure's symmetry forbids. Where it makes a site's atoms differ, the largest is given. An NQR line leaves out the hyperfine field of that order, which would split it."], "caution": "Some of these results are doubtful; see the notes after them.", "values": {"sites": {"Hf": {"Vzz_1e21_V_per_m2": -0.99, "asymmetry": 0.0, "isotope": "177Hf", "quadrupole_coupling_size_MHz": 80.4, "highest_NQR_line_MHz": 17.2}, "Ti": {"Vzz_1e21_V_per_m2": -0.4, "asymmetry": 0.29, "isotope": "49Ti", "quadrupole_coupling_size_MHz": 2.36, "highest_NQR_line_MHz": 0.501}, "Ir": {"Vzz_1e21_V_per_m2": 27.3, "asymmetry": 0.0, "Vzz_axis": "along c", "isotope": "191Ir", "quadrupole_coupling_size_MHz": 538, "highest_NQR_line_MHz": 269}}}, "structure": {"cell": {"a": 5.51, "c": 8.222}, "sites": [["Hf", "4f", "1/3", "2/3", 0.0643], ["Ti", "6h", 0.831, 0.662, 0.25], ["Ir", "2a", 0, 0, 0]], "relaxed_in": "r²SCAN", "starting_structure": "a guess, made by putting other elements into another crystal's structure, and relaxing or resizing it with learned potentials"}, "ground_state": {"method": "r²SCAN", "program": "dft", "energy_above_hull_meV_per_atom": 0, "magnetic_order": "ferromagnetic", "kind_of_order_is_decided_in_this_method": false}, "notes_on_the_results": {"notes": ["By Löwdin's projections in the DFT code, Ir's d orbitals hold 7.99 electrons, and dxy + dx²−y² − (dxz + dyz)/2 − dz² is −0.07, with z along the axis of Vzz. These counts move charge from anions to cations, so they compare only between sites with like neighbours, and to about 0.03 electron. A positive imbalance makes Vzz more positive, but uneven p orbitals, which aren't counted, often outweigh it.", "The gradient at Ir is less sure than the known error says.", "At Hf and Ti, a coarser mesh of k-points may change the gradient by up to a quarter, or by 0.04 × 10²¹ V/m² where it is small.", "The remaining notes are on the crystal's structure and ground state.", "The magnetic order is undecided, since the lowest states are too close to rank with confidence. DFT often gives a metal weak moments that the real one lacks, so this one's may not be real.", "We don't give the band gap with spin–orbit coupling, which is in doubt."]}, "run_times": {"this_property": ["r²SCAN single point with electric field gradients (12 atoms, 1,152 k-points, spin-polarised): 9.1 min on 4 vCPUs (Intel Xeon).", "r²SCAN single point with electric field gradients on a coarser k-mesh as a check (12 atoms, 486 k-points, spin-polarised): 2.0 min on 4 vCPUs (Intel Xeon).", "r²SCAN single point (12 atoms, 486 k-points, spin-polarised): 34 s on 16 vCPUs (AMD EPYC).", "Together these used 53 vCPU-minutes."]}}